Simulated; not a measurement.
{"material": "amorphous Co₆₂Fe₁₉B₁₄Si₅", "nominal_atomic_percent": {"B": 14.0, "Co": 62.0, "Fe": 19.0, "Si": 5.0}, "how_its_cells_were_made": "The learned potential PET-OMat-S 1.0 cooled 4 melts of about 100 atoms (starting temperature 2600 to 2700 K) at 70 to 73 K/ps, with its pressure corrected to DFT's, to 45% of their starting temperature, and then to 300 K in a few ps. VASP, in r²SCAN at one k-point, with collinear spin from a ferromagnetic start, then relaxed each glass's atoms and volume at 0 K. So fast a quench leaves more disorder than a real glass has, and the composition may really crystallise or unmix.", "cell": "Number 4 of 4. One cell's values scatter about the glass's.", "atoms_in_the_cell": {"B": 14, "Co": 62, "Fe": 19, "Si": 5}, "structure": {"method": "A learned potential's quench, relaxed in r²SCAN by VASP.", "cubic_cell_side_angstrom": 10.106, "positions_angstrom": {"B": [[5.74, 2.72, 9.38], [6.31, 0.85, 1.67], [4.02, 9.61, 3.72], [5.32, 5.96, 3.01], [7.52, 4.14, 7.32], [8.47, 7.79, 8.64], [6.23, 5.76, 9.91], [5.71, 6.51, 4.65], [1.89, 9.33, 7.53], [5.19, 0.61, 4.55], [2.44, 7.54, 2.24], [8.65, 6.74, 1.68], [1.51, 9.95, 9.19], [0.03, 9.2, 4.67]], "Co": [[7.33, 7.04, 5.75], [0.14, 0.86, 8.0], [2.83, 7.55, 7.8], [5.71, 8.76, 5.17], [5.0, 6.9, 6.62], [9.98, 0.47, 0.37], [5.85, 9.32, 2.82], [4.44, 1.24, 6.47], [3.15, 1.18, 4.57], [2.59, 3.1, 5.95], [2.76, 7.31, 0.15], [4.6, 1.49, 0.47], [1.07, 8.12, 6.08], [10.04, 2.88, 6.35], [1.06, 4.23, 0.15], [0.76, 6.52, 1.3], [9.36, 8.25, 0.47], [9.04, 0.97, 5.37], [7.21, 6.15, 8.08], [7.13, 7.25, 3.16], [3.02, 3.25, 1.19], [8.17, 9.79, 9.05], [5.1, 7.11, 1.34], [7.25, 1.5, 10.08], [0.69, 4.3, 4.61], [8.9, 3.1, 3.68], [1.28, 5.98, 8.77], [2.0, 1.61, 10.02], [5.62, 0.8, 8.48], [9.94, 0.38, 3.05], [9.61, 2.57, 9.58], [1.95, 9.03, 3.68], [5.11, 2.84, 4.89], [9.42, 6.7, 7.24], [3.82, 2.91, 8.67], [5.91, 2.84, 7.28], [9.2, 5.6, 3.25], [2.6, 1.08, 7.74], [6.77, 8.52, 7.69], [9.36, 4.42, 8.07], [6.77, 2.98, 1.83], [3.23, 5.63, 2.0], [1.55, 6.53, 3.79], [7.02, 5.42, 1.59], [6.91, 4.7, 3.89], [4.74, 1.54, 2.78], [4.06, 7.51, 3.67], [5.32, 4.82, 8.32], [3.34, 5.05, 7.19], [9.43, 7.17, 4.92], [2.81, 3.28, 3.48], [7.51, 2.86, 5.56], [4.94, 3.98, 2.75], [3.48, 9.57, 9.46], [6.05, 4.88, 6.06], [5.84, 9.44, 0.22], [0.68, 2.47, 1.83], [8.67, 4.93, 5.7], [5.09, 4.22, 0.49], [9.8, 8.1, 2.84], [0.96, 2.05, 4.27], [7.93, 9.6, 1.69]], "Fe": [[7.39, 3.97, 9.53], [7.16, 7.57, 0.23], [3.82, 9.15, 1.64], [0.49, 8.25, 8.65], [2.39, 0.97, 2.3], [1.43, 9.07, 1.1], [4.01, 5.05, 4.67], [7.06, 1.38, 3.75], [4.9, 7.24, 9.05], [9.1, 6.02, 9.74], [8.09, 1.94, 7.81], [3.33, 9.17, 5.71], [8.96, 9.11, 6.69], [1.12, 5.46, 6.46], [9.02, 4.21, 1.3], [1.21, 0.44, 5.88], [6.72, 0.51, 6.21], [1.54, 3.32, 8.11], [8.0, 9.19, 4.26]], "Si": [[4.62, 9.13, 7.54], [1.15, 4.6, 2.45], [8.62, 1.75, 1.76], [2.89, 6.87, 5.61], [3.24, 5.1, 9.62]]}}, "density": {"method": "The volume that VASP's r²SCAN gave after the learned potential's quench.", "known_error": "Against 31 measured amorphous metals it was 3% high on average, and its root-mean-square error in a change was 9%.", "g_per_cm3": 8.06}}